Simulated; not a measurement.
{"material": "amorphous As₁₆Sn₁₃Se₇₁", "nominal_atomic_percent": {"As": 16.0, "Se": 71.0, "Sn": 13.0}, "how_its_cells_were_made": "A learned potential (a NEP) cooled 6 melts of about 100 atoms (starting temperature 1200 K) at 0.7 K/ps, under 0.3 GPa, and another, PET-MAD, annealed them. VASP, in r²SCAN+rVV10 without spin, then relaxed each glass's atoms and volume at 0 K. The melts were cooled under a load, which was chosen to bring six trial glasses near their measured densities. So fast a quench leaves more disorder than a real glass has, and the composition may really crystallise or unmix.", "cell": "Number 4 of 6. One cell's values scatter about the glass's.", "atoms_in_the_cell": {"As": 16, "Se": 71, "Sn": 13}, "structure": {"method": "A learned potential's quench, last relaxed in r²SCAN+rVV10 by our DFT code.", "cubic_cell_side_angstrom": 14.397, "positions_angstrom": {"As": [[6.22, 8.6, 9.54], [12.93, 10.71, 6.88], [9.5, 5.73, 1.19], [1.89, 12.33, 0.8], [5.11, 12.71, 7.44], [4.66, 10.83, 12.87], [1.15, 9.34, 5.26], [5.97, 1.87, 6.29], [0.16, 6.25, 14.13], [14.35, 4.43, 7.52], [10.9, 12.22, 13.33], [8.78, 3.9, 6.64], [9.16, 6.13, 9.21], [3.94, 2.49, 9.79], [14.08, 6.65, 4.54], [3.1, 4.65, 12.56]], "Se": [[11.29, 4.37, 0.03], [4.31, 9.11, 0.18], [0.17, 10.36, 8.64], [8.05, 3.95, 1.74], [11.08, 1.55, 3.7], [8.08, 5.63, 5.14], [11.09, 9.84, 3.67], [8.45, 6.16, 13.43], [12.61, 14.07, 13.15], [5.07, 0.76, 2.24], [0.38, 11.59, 5.55], [14.37, 8.63, 3.25], [9.02, 7.59, 6.09], [6.9, 3.67, 8.27], [13.54, 9.61, 10.63], [3.16, 4.7, 9.19], [5.98, 2.14, 12.99], [4.49, 3.49, 5.27], [4.35, 8.17, 11.03], [13.73, 5.39, 12.0], [8.61, 0.06, 10.2], [2.47, 2.45, 11.75], [7.1, 10.49, 10.78], [10.86, 7.73, 9.98], [7.17, 6.61, 10.53], [13.49, 0.05, 6.43], [13.92, 3.05, 9.45], [13.14, 5.36, 2.75], [8.41, 0.14, 7.86], [11.58, 1.58, 12.07], [1.75, 14.38, 13.93], [5.16, 6.33, 2.48], [9.03, 10.96, 3.19], [1.89, 4.6, 0.24], [5.19, 4.14, 13.82], [12.74, 12.69, 2.39], [10.58, 7.65, 4.25], [3.41, 11.21, 8.21], [9.55, 9.41, 13.36], [1.97, 5.61, 4.49], [11.16, 11.93, 10.98], [3.01, 1.11, 8.02], [5.16, 12.56, 0.16], [10.18, 4.42, 10.51], [7.99, 2.25, 5.05], [11.65, 8.43, 13.61], [1.47, 7.96, 13.18], [10.9, 0.91, 9.99], [5.91, 9.82, 1.79], [1.81, 13.34, 2.98], [9.33, 0.54, 0.84], [12.15, 4.28, 6.47], [3.28, 9.84, 4.25], [6.42, 10.97, 6.49], [5.12, 7.43, 6.66], [5.62, 14.37, 4.48], [3.75, 13.25, 5.45], [9.43, 12.87, 4.47], [0.78, 2.27, 4.77], [12.05, 12.89, 7.49], [10.02, 10.25, 7.93], [13.82, 6.58, 8.38], [13.79, 2.33, 0.99], [0.43, 13.76, 10.48], [4.85, 13.78, 10.84], [2.27, 11.01, 12.32], [6.99, 7.78, 2.32], [2.68, 7.97, 9.35], [13.84, 11.69, 0.61], [3.64, 2.55, 2.07], [8.95, 13.68, 13.26]], "Sn": [[8.82, 3.24, 13.63], [3.82, 7.35, 4.42], [4.86, 4.99, 7.29], [9.6, 9.93, 10.7], [8.7, 12.13, 6.85], [10.96, 6.16, 12.39], [2.67, 12.55, 10.29], [11.93, 0.55, 1.41], [4.21, 0.16, 13.22], [1.31, 1.37, 2.39], [12.87, 3.26, 4.23], [0.48, 0.9, 8.45], [0.53, 7.42, 10.71]]}}, "density": {"method": "The volume that VASP's r²SCAN+rVV10 gave after the learned potential's quench.", "known_error": "It was about 4% under the measured density in 32 chalcogenide glasses and films.", "g_per_cm3": 4.65}, "thermal_conductivity": {"method": "Calculated by the harmonic theory of Allen and Feldman, in r²SCAN+rVV10 without spin, by our plane-wave PAW DFT code. That relaxed the cell's atoms again at its volume, to 0.003 eV/Å, and found its force constants by perturbation theory, at 300 eV and Γ. They were interpolated to 4×4×4 wavevectors, with the long-ranged forces of the Born charges. A mode's diffusivity sums its couplings to the others by the heat flux, and we gave that sum's delta function a Gaussian's standard deviation of 0.35 meV, which is four spacings of the lower half of the modes. The modes have Bose–Einstein statistics, and the structure is frozen at every temperature. Anharmonicity, the long free paths of sound waves, any electrons' heat and a film's interfaces are left out.", "known_error": "It usually reads low, and it failed its check on changes. For about 35 chalcogenide glasses and films at room temperature, it gave a median of about 0.75 of the measured value, and 0.6 to 1.15 for eight in ten. Most bulk selenides read about 0.7, as did Ge₂Sb₂Te₅, the best-measured film, while one laboratory's films and two Te-rich glasses mostly read high. It followed the changes among bulk Ge–Ga–Se glasses, but among like tellurides it did worse than assuming none. Other temperatures are unchecked, and many such glasses soften or crystallise below 600 K.", "at_300_k_w_per_m_k": 0.145, "along_x_y_and_z_at_300_k_w_per_m_k": [0.139, 0.163, 0.132], "by_temperature_w_per_m_k": {"100 K": 0.132, "150 K": 0.139, "200 K": 0.142, "250 K": 0.144, "300 K": 0.145, "400 K": 0.146, "500 K": 0.146, "600 K": 0.147}}, "dielectric_response": {"method": "Perturbation theory in r²SCAN+rVV10 by our DFT code, on one shifted k-point, with the ions' part from the harmonic modes at Γ. One soft mode can dominate that part in a cell.", "known_error": "These weren't checked against measurements, and defect levels in a quenched cell's gap can inflate them. In 99 chalcogenide cells the electronic constant was a median 6% above that of a method in VASP, and the static one 9%.", "electronic_dielectric_constant": 8.81, "static_dielectric_constant": 14.3, "mean_born_charges_e": {"As": 1.87, "Se": -1.0, "Sn": 3.16}}, "run_times": ["r²SCAN+rVV10 relaxation, perturbation theory with a field and Allen–Feldman sums in our DFT code (100 atoms): 1,127 s on 16 vCPUs (AMD EPYC)."]}